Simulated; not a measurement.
{"formula": "CaYGa3O7", "space_group": "Cmm2", "property": "Raman spectrum", "method": {"name": "harmonic modes at Γ, from force constants, Born charges and Raman tensors by perturbation theory in r²SCAN, with Placzek's formula for a powder's areas at 532 nm and 300 K, off resonance", "program": "The DFT code, with our own scripts for the modes, their symmetries and their areas", "known_error": "In our tests on 40 insulators, half of 110 measured Raman lines were met within 1.4%, and nine in ten within 7%; none of those crystals had an imaginary mode at Γ."}, "notes": ["Strongest means of largest area. Widths aren't calculated, and a narrow line may stand taller.", "A mode whose frequency is imaginary or zero has no Raman strength.", "Only a few kinds of bond are examined in naming a mode's motion, so it may also stretch others.", "A negative frequency is an imaginary one.", "Stability away from Γ wasn't calculated.", "The remaining notes are on the crystal's structure and ground state.", "The gap in r²SCAN is typically 20 to 30% too narrow, by our tests."], "caution": "Some of these results are doubtful; see the notes after them.", "structure": {"cell": {"a": 11.045, "b": 11.114, "c": 5.171}, "sites": [["Ca", "4e", 0, 0.1597, 0], ["Y", "4d", 0.34, 0, 0.0342], ["Ga", "4c", 0.25, 0.25, 0.5185], ["Ga", "4d", 0.1468, 0, 0.4797], ["Ga", "4e", 0, 0.3559, 0.5549], ["O", "2a", 0, 0, 0.3177], ["O", "2b", 0, 0.5, 0.7343], ["O", "4d", 0.1522, 0, 0.8262], ["O", "4e", 0, 0.3708, 0.2077], ["O", "8f", 0.1248, 0.2853, 0.734], ["O", "8f", 0.2253, 0.1222, 0.3011]], "relaxed_in": "r²SCAN", "starting_structure": "a calculated one from the Materials Project"}, "values": {"lines_allowed_by_symmetry": 69, "strongest_line_cm-1": null, "strongest_line_percent_of_area": null, "strongest_line_efficiency_1e-9_per_cm_per_sr": null, "total_efficiency_1e-9_per_cm_per_sr": null, "lines": [{"frequency_cm-1": -72, "symmetry": "A2", "area_percent_of_strongest": null, "kinetic_energy_and_motion": "O 48%, Y 27%, Ca 25%"}, {"frequency_cm-1": 25, "symmetry": "B1", "area_percent_of_strongest": null, "kinetic_energy_and_motion": "O 53%, Y 29%, Ga 18%"}, {"frequency_cm-1": 35, "symmetry": "A2", "area_percent_of_strongest": null, "kinetic_energy_and_motion": "Ca 32%, Y 27%, Ga 23%"}, {"frequency_cm-1": 78, "symmetry": "B2", "area_percent_of_strongest": null, "kinetic_energy_and_motion": "O 50%, Ga 36%"}, {"frequency_cm-1": 100, "symmetry": "B2", "area_percent_of_strongest": null, "kinetic_energy_and_motion": "Ga 47%, O 29%, Ca 24%"}, {"frequency_cm-1": 107, "symmetry": "B1", "area_percent_of_strongest": null, "kinetic_energy_and_motion": "Ga 61%, O 28%"}, {"frequency_cm-1": 108, "symmetry": "B2", "area_percent_of_strongest": null, "kinetic_energy_and_motion": "Y 49%, O 36%"}, {"frequency_cm-1": 127, "symmetry": "B1", "area_percent_of_strongest": null, "kinetic_energy_and_motion": "Ca 44%, Ga 29%, Y 16%"}, {"frequency_cm-1": 129, "symmetry": "A1", "area_percent_of_strongest": null, "kinetic_energy_and_motion": "Ca 46%, Y 33%, O 16%"}, {"frequency_cm-1": 131, "symmetry": "B2", "area_percent_of_strongest": null, "kinetic_energy_and_motion": "Ca 58%, Ga 23%"}, {"frequency_cm-1": 144, "symmetry": "A2", "area_percent_of_strongest": null, "kinetic_energy_and_motion": "Ga 35%, O 27%, Y 21%"}, {"frequency_cm-1": 147, "symmetry": "B1", "area_percent_of_strongest": null, "kinetic_energy_and_motion": "O 48%, Ga 37%, Y 15%"}, {"frequency_cm-1": 150, "symmetry": "A1", "area_percent_of_strongest": null, "kinetic_energy_and_motion": "Ga 47%, O 31%"}, {"frequency_cm-1": 156, "symmetry": "B1", "area_percent_of_strongest": null, "kinetic_energy_and_motion": "Y 43%, Ca 31%, Ga 19%"}, {"frequency_cm-1": 161, "symmetry": "A2", "area_percent_of_strongest": null, "kinetic_energy_and_motion": "Ga 68%, O 27%"}, {"frequency_cm-1": 162, "symmetry": "A1", "area_percent_of_strongest": null, "kinetic_energy_and_motion": "Ga 66%, O 23%"}, {"frequency_cm-1": 167, "symmetry": "B2", "area_percent_of_strongest": null, "kinetic_energy_and_motion": "Ga 52%, O 39%"}, {"frequency_cm-1": 178, "symmetry": "A2", "area_percent_of_strongest": null, "kinetic_energy_and_motion": "Ga 63%, O 21%"}, {"frequency_cm-1": 181, "symmetry": "A1", "area_percent_of_strongest": null, "kinetic_energy_and_motion": "Ga 49%, O 26%, Y 15%"}, {"frequency_cm-1": 195, "symmetry": "A1", "area_percent_of_strongest": null, "kinetic_energy_and_motion": "O 30%, Ca 29%, Y 27%"}, {"frequency_cm-1": 204, "symmetry": "B2", "area_percent_of_strongest": null, "kinetic_energy_and_motion": "O 59%, Ga 31%"}, {"frequency_cm-1": 210, "symmetry": "B1", "area_percent_of_strongest": null, "kinetic_energy_and_motion": "Y 41%, O 36%, Ga 23%"}, {"frequency_cm-1": 220, "symmetry": "A2", "area_percent_of_strongest": null, "kinetic_energy_and_motion": "O 69%, Ga 21%"}, {"frequency_cm-1": 221, "symmetry": "B2", "area_percent_of_strongest": null, "kinetic_energy_and_motion": "O 47%, Ga 43%"}, {"frequency_cm-1": 224, "symmetry": "A1", "area_percent_of_strongest": null, "kinetic_energy_and_motion": "Ga 50%, O 33%, Y 15%"}, {"frequency_cm-1": 226, "symmetry": "B1", "area_percent_of_strongest": null, "kinetic_energy_and_motion": "Ga 60%, O 25%, Y 15%"}, {"frequency_cm-1": 232, "symmetry": "B2", "area_percent_of_strongest": null, "kinetic_energy_and_motion": "Ga 52%, O 42%"}, {"frequency_cm-1": 236, "symmetry": "A1", "area_percent_of_strongest": null, "kinetic_energy_and_motion": "Ga 35%, Y 33%, O 27%"}, {"frequency_cm-1": 237, "symmetry": "A2", "area_percent_of_strongest": null, "kinetic_energy_and_motion": "O 84%"}, {"frequency_cm-1": 246, "symmetry": "A1", "area_percent_of_strongest": null, "kinetic_energy_and_motion": "Ca 38%, O 35%, Ga 16%"}, {"frequency_cm-1": 247, "symmetry": "B2", "area_percent_of_strongest": null, "kinetic_energy_and_motion": "Ca 54%, O 34%"}, {"frequency_cm-1": 252, "symmetry": "B1", "area_percent_of_strongest": null, "kinetic_energy_and_motion": "O 74%, Ga 20%"}, {"frequency_cm-1": 259, "symmetry": "B1", "area_percent_of_strongest": null, "kinetic_energy_and_motion": "O 49%, Ga 45%"}, {"frequency_cm-1": 267, "symmetry": "A1", "area_percent_of_strongest": null, "kinetic_energy_and_motion": "O 45%, Ga 26%, Ca 21%"}, {"frequency_cm-1": 268, "symmetry": "B2", "area_percent_of_strongest": null, "kinetic_energy_and_motion": "O 68%, Ga 25%"}, {"frequency_cm-1": 282, "symmetry": "B1", "area_percent_of_strongest": null, "kinetic_energy_and_motion": "O 57%, Ga 37%"}, {"frequency_cm-1": 304, "symmetry": "A2", "area_percent_of_strongest": null, "kinetic_energy_and_motion": "O 75%, Ga 17%"}, {"frequency_cm-1": 309, "symmetry": "A1", "area_percent_of_strongest": null, "kinetic_energy_and_motion": "O 65%"}, {"frequency_cm-1": 314, "symmetry": "B2", "area_percent_of_strongest": null, "kinetic_energy_and_motion": "O 59%, Ga 24%"}, {"frequency_cm-1": 314, "symmetry": "A2", "area_percent_of_strongest": null, "kinetic_energy_and_motion": "O 79%"}, {"frequency_cm-1": 326, "symmetry": "B1", "area_percent_of_strongest": null, "kinetic_energy_and_motion": "O 81%"}, {"frequency_cm-1": 345, "symmetry": "A1", "area_percent_of_strongest": null, "kinetic_energy_and_motion": "O 79%"}, {"frequency_cm-1": 393, "symmetry": "B2", "area_percent_of_strongest": null, "kinetic_energy_and_motion": "O 75%, Ga 24%"}, {"frequency_cm-1": 419, "symmetry": "A1", "area_percent_of_strongest": null, "kinetic_energy_and_motion": "O 82%"}, {"frequency_cm-1": 426, "symmetry": "B1", "area_percent_of_strongest": null, "kinetic_energy_and_motion": "O 87%"}, {"frequency_cm-1": 498, "symmetry": "A1", "area_percent_of_strongest": null, "kinetic_energy_and_motion": "O 77%, Ga 23%; stretches Ga–O"}, {"frequency_cm-1": 507, "symmetry": "A1", "area_percent_of_strongest": null, "kinetic_energy_and_motion": "O 79%, Ga 21%; stretches Ga–O"}, {"frequency_cm-1": 524, "symmetry": "B2", "area_percent_of_strongest": null, "kinetic_energy_and_motion": "O 84%, Ga 16%; stretches Ga–O"}, {"frequency_cm-1": 531, "symmetry": "A2", "area_percent_of_strongest": null, "kinetic_energy_and_motion": "O 84%, Ga 16%; stretches Ga–O"}, {"frequency_cm-1": 533, "symmetry": "B1", "area_percent_of_strongest": null, "kinetic_energy_and_motion": "O 80%, Ga 20%; stretches Ga–O"}, {"frequency_cm-1": 540, "symmetry": "A2", "area_percent_of_strongest": null, "kinetic_energy_and_motion": "O 84%, Ga 16%; stretches Ga–O"}, {"frequency_cm-1": 548, "symmetry": "B2", "area_percent_of_strongest": null, "kinetic_energy_and_motion": "O 79%, Ga 21%; stretches Ga–O"}, {"frequency_cm-1": 553, "symmetry": "B1", "area_percent_of_strongest": null, "kinetic_energy_and_motion": "O 78%, Ga 22%; stretches Ga–O"}, {"frequency_cm-1": 560, "symmetry": "A1", "area_percent_of_strongest": null, "kinetic_energy_and_motion": "O 84%, Ga 16%; stretches Ga–O"}, {"frequency_cm-1": 572, "symmetry": "A1", "area_percent_of_strongest": null, "kinetic_energy_and_motion": "O 74%, Ga 26%; stretches Ga–O"}, {"frequency_cm-1": 638, "symmetry": "B2", "area_percent_of_strongest": null, "kinetic_energy_and_motion": "O 88%; stretches Ga–O"}, {"frequency_cm-1": 658, "symmetry": "B2", "area_percent_of_strongest": null, "kinetic_energy_and_motion": "O 89%; stretches Ga–O"}, {"frequency_cm-1": 671, "symmetry": "B1", "area_percent_of_strongest": null, "kinetic_energy_and_motion": "O 88%; stretches Ga–O"}, {"frequency_cm-1": 672, "symmetry": "A1", "area_percent_of_strongest": null, "kinetic_energy_and_motion": "O 91%; stretches Ga–O"}, {"frequency_cm-1": 677, "symmetry": "B1", "area_percent_of_strongest": null, "kinetic_energy_and_motion": "O 89%; stretches Ga–O"}, {"frequency_cm-1": 684, "symmetry": "B2", "area_percent_of_strongest": null, "kinetic_energy_and_motion": "O 91%; stretches Ga–O"}, {"frequency_cm-1": 690, "symmetry": "A2", "area_percent_of_strongest": null, "kinetic_energy_and_motion": "O 90%; stretches Ga–O"}, {"frequency_cm-1": 691, "symmetry": "A1", "area_percent_of_strongest": null, "kinetic_energy_and_motion": "O 92%; stretches Ga–O"}, {"frequency_cm-1": 707, "symmetry": "B1", "area_percent_of_strongest": null, "kinetic_energy_and_motion": "O 92%; stretches Ga–O"}, {"frequency_cm-1": 761, "symmetry": "A1", "area_percent_of_strongest": null, "kinetic_energy_and_motion": "O 92%; stretches Ga–O"}, {"frequency_cm-1": 763, "symmetry": "A2", "area_percent_of_strongest": null, "kinetic_energy_and_motion": "O 94%; stretches Ga–O"}, {"frequency_cm-1": 790, "symmetry": "A1", "area_percent_of_strongest": null, "kinetic_energy_and_motion": "O 95%; stretches Ga–O"}, {"frequency_cm-1": 797, "symmetry": "B2", "area_percent_of_strongest": null, "kinetic_energy_and_motion": "O 92%; stretches Ga–O"}, {"frequency_cm-1": 807, "symmetry": "B1", "area_percent_of_strongest": null, "kinetic_energy_and_motion": "O 92%; stretches Ga–O"}], "optical_modes_by_where_symmetry_allows_them": {"Raman": "13A2", "Raman and infrared": "20A1 + 18B1 + 18B2"}, "mean_electronic_permittivity": 3.41}, "ground_state": {"method": "r²SCAN", "program": "dft", "energy_above_hull_meV_per_atom": 57, "magnetic_order": "none"}, "notes_on_the_results": {"notes": ["Its lines under 50 cm⁻¹ aren't counted among the strongest, in the shares or in the efficiencies. They lie close to the laser's own line, and their areas go nearly as the inverse square of an unsure frequency. As calculated, and in percent of the strongest line above 50 cm⁻¹, those areas are 21 at 25 and 4 at 35 cm⁻¹.", "By the unsettled areas, the line of largest area above 50 cm⁻¹, at 560 cm⁻¹ and of symmetry A1, has an efficiency of 61.3 × 10⁻⁹ per cm and steradian, and 21% of the area of all the transverse lines above 50 cm⁻¹. Together, they have 289 × 10⁻⁹ per cm and steradian.", "No strongest line or area counts as a value, since the structure is unstable as calculated.", "In the vibration at 560 cm⁻¹, with the largest move of an atom taken as 0.1 Å, the first-order changes of length include −0.05 to +0.09 Å for Ga–O (1.79 to 1.86 Å long, and changing most at 1.86), −0.07 to +0.01 Å for Y–O (2.31 to 2.45 Å long, and changing most at 2.31) and −0.07 to +0.01 Å for Ca–O (2.40 to 2.60 Å long, and changing most at 2.40).", "For the three strongest lines above 50 cm⁻¹ by the unsettled areas, the sites with at least 15% of the kinetic energy are: O5 (40%) and O6 (39%) in the A1 line at 560 cm⁻¹; O3 (74%) in the A1 line at 691 cm⁻¹; Y (49%) and O5 (18%) in the B2 line at 108 cm⁻¹. An element's sites are numbered in the structure's order.", "An imaginary frequency means that in r²SCAN the crystal would distort along that vibration. Moving the atoms along the vibration at 72i cm⁻¹ would lower the space group to P2.", "Polar modes are given at their transverse frequencies, with only the Raman area that is scattered within about 15 cm⁻¹ of those. Their longitudinal and oblique waves scatter at other frequencies, up to 819 cm⁻¹, and are left out of the lines, the total and the shares."]}, "run_times": {"this_property": ["r²SCAN DFPT Γ-point phonons, permittivity and Born charges with their ground state (24 atoms, 24 k-points, further k-points of its own for the field's response): 2.4 min on 16 vCPUs (Intel Xeon).", "r²SCAN DFPT Raman tensors and χ⁽²⁾ with their ground state (24 atoms, 12 k-points, 45-point k-mesh for the density and further k-points of its own for the field's response): 4.5 min on 16 vCPUs (Intel Xeon).", "Together these used 1.8 vCPU-hours."]}}